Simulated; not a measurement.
{"formula": "Ti5Sb8", "space_group": "I4_122", "property": "plasma frequency and Fermi velocity", "method": {"name": "r²SCAN", "program": "The DFT code and BoltzTraP2 26.3.1", "known_error": "In our tests on 28 metals, its plasma frequencies missed the measured ones by 13% in the median and were mostly too high, most of all in the magnets Fe and FeSn, at 1.7 and 2.6 times the measured."}, "notes": ["BoltzTraP2 interpolated the bands from 46 irreducible k-points. The sums over the Fermi surface are at 300 K, without spin–orbit coupling. The plasma frequency is Drude's, unscreened. All electrons are taken to have one mean free path λ, which isn't calculated. Correlations that make electrons heavier are left out."], "structure": {"cell": {"a": 6.51, "c": 26.373}, "sites": [["Ti", "4a", 0, 0, 0], ["Ti", "8c", 0, 0, 0.2037], ["Ti", "8c", 0, 0, 0.4017], ["Sb", "8d", 0.3282, 0.3282, 0], ["Sb", "8f", 0.1595, 0.25, 0.125], ["Sb", "16g", 0.1594, 0.7022, 0.9384]], "relaxed_in": "r²SCAN", "starting_structure": "a calculated one from the Open Quantum Materials Database"}, "values": {"plasma_frequency_eV": 2.18, "rms_fermi_velocity_1e5_m_per_s": 3.02, "resistivity_times_mean_free_path_1e-16_ohm_m2": 34.1, "lowest_plasma_frequency_eV": 1.08, "highest_plasma_frequency_eV": 2.56, "resistivity_times_mean_free_path_along_best_axis_1e-16_ohm_m2": 25.2, "resistivity_times_mean_free_path_along_worst_axis_1e-16_ohm_m2": 114}, "ground_state": {"method": "r²SCAN", "program": "dft", "energy_above_hull_meV_per_atom": 19, "magnetic_order": "none"}, "notes_on_the_results": {"notes": ["The plasma frequency is 2.56 eV in the ab plane and 1.08 along c, with a root mean square of 2.18. On their own k-mesh, these sums have 0.43 states per eV and atom at the Fermi level.", "The resistivity times λ is 25.2 × 10⁻¹⁶ Ω m² in the ab plane and 114 along c, with a harmonic mean of 34.1."]}, "run_times": {"this_property": ["r²SCAN single point with band energies, 3 runs (26 atoms, 72 k-points): from 32 s (bands at 46 k-points) to 3.0 min (bands at 320 k-points) on 16 vCPUs (Intel Xeon), summing to 4.1 min.", "BoltzTraP2, band interpolation and Boltzmann transport, 2 runs (26 atoms, 10 bands): 3 s (20 irreducible k-points) and 4 s (46 irreducible k-points) on 4 vCPUs (AMD EPYC).", "Together these used 66 vCPU-minutes."]}}